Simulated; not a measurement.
{"formula": "CrPt2Sn4", "space_group": "R-3m", "property": "optical response and colour of a metal", "method": {"name": "r²SCAN", "program": "dft", "known_error": "In our tests on 21 metals, its reflectance near 633 nm missed the measured one by 4 percentage points in the median, but by 19 to 28 in copper, TiN and AuAl₂, and in an earlier test by 38 in VN."}, "notes": ["The spectrum is that of independent particles, without local fields or spin–orbit coupling. The free electrons' damping isn't calculated, but taken as 0.1 eV. The transitions between bands are smeared by 0.1 eV, and their lifetimes, which would smooth peaks and dips, are left out.", "A reflectance is a flat surface's at normal incidence, and the colour is that of its mirror reflection in daylight. They and ε are means over polarisations. The film is free-standing and has that mean ε, and the sunlight is AM1.5G. The sphere is far smaller than the wavelength, and a value for a range is a mean over photon energy. The dip is the lowest clear local minimum from 390 to 750 nm, and its place is only rough.", "These are the figures of the magnetic order that is given, and can change much with that order. The plasma energy and colour can be far off if the moments are false.", "The lowest plasmon is taken as the first energy at which ε₁ rises through zero with an ε₂ under 2, or under 5 if that zero is sharp. The strongest peak of energy loss can lie far higher. Over 8 eV ε₁ often grazes zero, so the plasmon can be many eV wide, and another zero could have counted. Its energy hasn't been tested against measurement.", "The remaining notes are on the crystal's structure and ground state.", "r²SCAN puts the magnetic metals Cr, Fe and Co too low in energy beside many of their compounds, so one that has been made can seem unstable, most of all where that element is among its competing phases.", "r²SCAN can give a metal moments that are too large, or that the real one lacks, and can choose the wrong order."], "values": {"unscreened_plasma_energy_of_free_electrons_eV": 5.18, "least_unscreened_plasma_energy_over_polarisations_eV": 3.77, "polarisation_of_plasmon_and_onset": "across c", "lowest_plasmon_eV": 14.53, "interband_onset_eV": null, "reflectance_percent": {"450 nm": 58, "550 nm": 55, "633 nm": 53, "650 nm": 53}, "permittivity_at_633_nm": {"ε1": 2.0, "ε2": 19}, "dip_in_reflectance": {"wavelength_nm": 630, "reflectance_percent": 53}, "interband_ε2": {"0.5 eV": 44, "0.75 eV": 43, "1 eV": 31, "1.25 eV": 24, "1.5 eV": 18, "2 eV": 19, "3 eV": 14, "5 eV": 7.8}, "colour_CIELAB": {"L*": 79, "a*": -2, "b*": -2, "C*": 3}, "sunlight_absorbed_by_an_opaque_piece_percent": 39, "daylight_through_a_10_nm_film_percent": 20, "width_of_hyperbolic_range_eV": 0.0, "absorption_of_a_small_sphere_in_water_um2_per_um3": {"400 to 700 nm": 14, "700 to 1350 nm": 5.7}, "mean_interband_ε2_from_800_to_2500_nm": 32}, "structure": {"cell": {"a": 4.348, "c": 27.771}, "sites": [["Cr", "3a", 0, 0, 0], ["Pt", "6c", 0, 0, 0.0974], ["Sn", "6c", 0, 0, 0.2008], ["Sn", "6c", 0, 0, 0.3848]], "relaxed_in": "r²SCAN", "starting_structure": "a calculated one from the Alexandria database"}, "ground_state": {"method": "r²SCAN", "program": "dft", "energy_above_hull_meV_per_atom": 20, "magnetic_order": "ferromagnetic"}, "notes_on_the_results": {"notes": ["The free electrons' plasma energy is 5.18 eV (5.8 across c and 3.8 along c). The plasmon is given for light polarised across c, where the crystal conducts best. With the transitions between bands, the lowest plasmon lies at 14.53 eV, where that polarisation's ε₁ rises through zero and ε₂, with the free electrons' part, is 0.78.", "Up to 8 eV, the mean ε₂ of the transitions between bands has a local peak of 23 at 2.3 eV. For light polarised across c, the ε₂ of the transitions between bands is already over 1 at 0.3 eV, the lowest energy that is looked at, so no onset is given. A clear window, in which it stays under 1 just above the plasmon, is looked for only where the plasmon lies under 5 eV.", "At 633 nm, by axis, ε is −2.5 + 19i across c and 11 + 19i along c. Depending on the polarisation, it reflects 55% across c and 48% along c, a contrast of 7 points.", "The absorption of a small sphere of it in water has no strong, clear peak between 0.5 and 5 eV, but rises to 64 μm² per μm³ by 5 eV. The sphere's plasmon needs ε₁ near −3.5 and a small ε₂.", "From 1.26 eV to 2.42 eV, ε₁ is negative for one polarisation and positive for another. But to count as hyperbolic it has to be larger in size than ε₂ in both, and no such range is 0.05 eV wide. Within that stretch it comes nearest at 1.58 eV, where ε is −6.8 + 19i across c and 6.5 + 18i along c."]}, "run_times": {"this_property": ["r²SCAN single point with independent-particle optics (7 atoms, 784 k-points, 116 bands, k·p interpolation between the k-points, spin-polarised): 96 s on 16 vCPUs (Intel Xeon)."]}}